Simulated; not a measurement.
{"formula": "SnS2", "space_group": "P-3m1", "property": "the elastic constants, and the bulk, shear and Young's moduli", "method": {"name": "small strains, starting from the crystal as relaxed in r²SCAN", "program": "VASP 6.6.1", "run_in": "r²SCAN", "as_run": ["VASP strained the relaxed crystal, in r²SCAN."], "by_quantity": ["bulk modulus: r²SCAN, Hill's mean"], "in_general": "The cell is strained slightly along each independent direction, its atoms are relaxed, and the elastic constants are read from the stresses, in the ground state's own method and magnetic order. The moduli are Hill's means for a dense polycrystal at 0 K. They say how a perfect crystal gives at first, and nothing of when it yields or breaks. Our DFT code, VASP or ABINIT gives the forces and stresses, and our own scripts fit the constants to them. Outside our DFT code they also relax the atoms, and they correct VASP's stress for its cutoff."}, "notes": ["VASP strained the relaxed crystal, in r²SCAN."], "caution": "Some of these results are doubtful; see the notes after them.", "values": {"bulk_modulus_in_GPa": 25, "shear_modulus_in_GPa": 17, "Young's_modulus_in_GPa": 41}, "structure": {"cell": {"a": 3.675, "c": 6.257}, "sites": [["Sn", "1a", 0, 0, 0], ["S", "2d", "1/3", "2/3", 0.2336]], "relaxed_in": "r²SCAN", "starting_structure": "a measured one from the Crystallography Open Database"}, "notes_on_the_results": {"notes": ["Elastic constants in GPa (atoms relaxed under strains of about 1%, x along a and y in the plane of a and b): C₁₁ = 126, C₁₂ = 31.9, C₁₃ = 4.9, C₃₃ = 12.5, C₄₄ = 4.2, C₁₄ = −0.2.", "A polycrystal, by Hill's mean: bulk modulus 25.2 GPa, shear modulus 16.8 GPa, Young's modulus 41.2 GPa, Poisson's ratio 0.23. The crystal is so anisotropic that the mean is only a rough guide, since Reuss's and Voigt's bounds put the bulk modulus between 11.8 and 38.6 GPa and the shear modulus between 7.7 and 25.8 GPa."]}, "run_times": {"this_calculation": ["The learned potential PET-OMat, finite-difference Hessian to precondition DFT's relaxation, 5 runs (3 atoms): 8 to 9 s each on 4 vCPUs (AMD EPYC), summing to 43 s.", "VASP, r²SCAN relaxation in a fixed cell for the elastic constants, 4 runs (3 atoms, 288 k-points): from 46 s (2 steps) to 93 s (3 steps) on 16 vCPUs, summing to 4.0 min.", "VASP, r²SCAN relaxation in a fixed cell for the elastic constants (3 atoms, 288 k-points, 2 steps): 96 s on 4 vCPUs (AMD EPYC).", "Together these used 74 vCPU-minutes."]}}